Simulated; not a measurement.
{"formula": "SrC2O2N2", "space_group": "R3c", "property": "point defect", "of": {"defect": "O vacancy", "site": ["O", "18b", 0.1704, 0.4175, 0.5421]}, "method": {"name": "HSE06 supercell at one k-point, with the atoms held where r²SCAN left them after a search in PBEsol, and corrected for its size", "program": "VASP 6.6.1, with our DFT code for the band gap and the permittivities, and pydefect 0.10.1 for the correction", "known_error": "Seven anion vacancies' levels were 0.5 eV from measured ones on average."}, "notes": ["The remaining notes are on the crystal's structure and ground state.", "The gap in r²SCAN is typically 20 to 30% too narrow, by our tests."], "caution": "Some of these results are doubtful; see the notes after them.", "structure": {"cell": {"a": 11.914, "c": 12.56}, "sites": [["Sr", "18b", 0.0049, 0.3573, 0], ["C", "18b", 0.1204, 0.022, 0.1416], ["C", "18b", 0.1263, 0.0423, 0.8811], ["O", "18b", 0.141, 0.4278, 0.8132], ["O", "18b", 0.1704, 0.4175, 0.5421], ["N", "18b", 0.023, 0.1247, 0.6405], ["N", "18b", 0.0442, 0.1306, 0.3827]], "relaxed_in": "r²SCAN", "starting_structure": "a measured one from the Crystallography Open Database"}, "values": {"host_band_gap_eV": 5.38, "stable_charges": [2, 1, 0, -2], "further_charges_may_be_stable": true, "transition_levels": [{"charges": "+2/+1", "above_valence_band_eV": 0.47, "below_conduction_band_eV": 4.91}, {"charges": "+1/0", "above_valence_band_eV": 2.05, "below_conduction_band_eV": 3.33}, {"charges": "0/-2", "above_valence_band_eV": 5.01, "below_conduction_band_eV": 0.37}]}, "ground_state": {"method": "r²SCAN", "program": "our DFT code", "energy_above_hull_meV_per_atom": 0, "magnetic_order": "none"}, "notes_on_the_results": {"notes": ["Charges from +2 to −2 were calculated, in a supercell of 84 atoms whose images lie 10.8 Å apart. There, at one mean-value k-point, away from Γ, VASP relaxed ten defect structures with PBEsol, and then, with r²SCAN, the best at each charge that the defect held. A relaxation stops, often at its first step in the second functional, once it is predicted to gain under 4 meV more in the first or 8 meV in the second, and that gain is counted. One that runs out of steps may have up to 50 meV left. The size correction (after Kumagai and Oba) uses a static permittivity of 8.8 to 8.9 by axis. Of two sites it is on the one that is lowest at a charge of +2, by 0.29 eV in PBEsol. Its other charges were started only there, and on another site its levels may differ.", "VASP then ran HSE06 on five of the defect's structures and on the perfect cell, with the atoms held. Those are the states that were stable in r²SCAN or might become so, and the hybrid hasn't tested any other charge. The valence-band top is the perfect cell's highest level, moved by r²SCAN's step from its k-point to the true top, and the gap of 5.4 eV is HSE06's by our DFT code.", "As the Fermi level rises through the gap, the defect's charge goes from +2 to +1, then 0, then −2. (+2/+1) lies 0.47 eV above the valence-band top and 4.91 eV below the conduction-band bottom. (+1/0) lies 2.05 eV above the valence-band top and 3.33 eV below the conduction-band bottom. (0/−2) lies 5.01 eV above the valence-band top and 0.37 eV below the conduction-band bottom. It takes more than one electron at once, but there the charge −1 lies 0.06 eV higher, so near that a negative U isn't shown.", "Counting from the valence-band top, the study from r²SCAN's energies, in the same gap, has (+2/+1) at 0.53 eV; (+1/0) at 2.08 eV; (0/−1) at 4.83 eV; (−1/−2) at 5.06 eV.", "At a charge of +2, its nearest C (at first 1.29 Å away) moves about 0.3 Å outwards. At a charge of +1, with one unpaired electron and 63% of the atoms' spin on one C, its nearest C (at first 1.29 Å away) moves about 0.1 Å outwards. At a charge of 0, its nearest C (at first 1.29 Å away) moves about 0.15 Å inwards. At a charge of −2, its nearest C (at first 1.29 Å away) moves about 0.3 Å outwards.", "At a charge of +2, HSE06 leaves a force of 0.8 eV/Å, net of any in the perfect cell, on an atom, so that state might gain up to some tenths of an eV by relaxing.", "The study in r²SCAN has these doubts, which the hybrid hasn't tested. With the Fermi level at the conduction-band bottom, N on O's site and a distant vacancy of N together cost 1.6 eV less, so there this vacancy may turn into such a pair.", "In the study in r²SCAN, the last hole at a charge of +2 is bound hardly more deeply, if at all, than one that traps itself in the perfect crystal, which gains 0.55 eV with its self-interaction avoided. So it may belong or pass to the host, and that charge may not be stable. In the study in r²SCAN, the last electron at a charge of −2 is bound hardly more deeply, if at all, than one that traps itself in the perfect crystal, which gains 0.60 eV with its self-interaction avoided. So it may belong or pass to the host, and that charge may not be stable. HSE06 often makes so wide a gap too narrow, by a few tenths of an eV or, in the widest, by over 2 eV, so levels may lie further from one edge or both than is given, and one just inside the true gap may be missed."]}, "run_times": {"this_property": ["Our DFT code, r²SCAN single point (42 atoms, 3×3×3 k-mesh): 23 s on 4 vCPUs (Intel Xeon 6975P-C).", "Our DFT code, HSE06 single point with band energies (42 atoms, 3×3×3 k-mesh, bands at 1 k-point): 2.4 min on 16 vCPUs (AMD EPYC).", "Our DFT code, r²SCAN single point with band energies (42 atoms, 54 k-points, bands at 4 k-points): 15 s on 16 vCPUs (AMD EPYC).", "Our DFT code, r²SCAN DFPT Γ-point phonons, permittivity and Born charges with their ground state (42 atoms, 3×3×3 k-mesh, further k-points of its own for the field's response): 3.0 min on 16 vCPUs (AMD EPYC).", "pydefect, finite-size charge corrections, 17 runs: 2 to 3 s each on 4 vCPUs, summing to 39 s.", "Its runs, timed or not, include those on the perfect crystal, and the semilocal search for the defect's structures."]}}